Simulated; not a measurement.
{"formula": "MgNbPtCu", "space_group": "F-43m", "property": "orbital make-up of the electronic states", "method": {"name": "r²SCAN, with Löwdin's projections of the states", "program": "our DFT code", "known_error": "In our tests on 61 crystals, our DFT code and VASP agreed within 0.05 eV on a centre and 1 point on a share nine times in ten, but another choice of orbitals often changes a share by 10 to 60% of itself, and typically moves a centre by 0.1 eV, or by 0.3 for an early metal's d and 0.7 for a metal's p."}, "notes": ["Our DFT code projects the states on free atoms' orbitals, made orthogonal by Löwdin's method, and our own script averages over energy, so counts and shares are approximate.", "A shell's centre is the mean energy of the middle 80% of its filled states, over all its element's atoms, and its marks are the means around their 10% and 90% points. Its count includes its share of the bonds, so a formally empty shell has one too.", "Energies are from the Fermi level, and states are counted down to −12 eV, or −17 for Nb 4d. A shell may have gaps between its marks, so its centre is a mean and needn't be a level. Weight in a distant band can pull a mark far out, and the centre too.", "Densities of states are of both spins, and are converged to about 5%, except beside narrow peaks and in dips. Those at the Fermi level are averaged over about 0.1 eV, so beside a steep edge they take in its tail.", "The rest of the states lies in shells that aren't named, such as most elements' outer s, or in no orbital, as between the atoms. Most metals' empty p shells aren't projected on, so their neighbours' counts and shares take in part of that weight.", "These states are calculated without spin–orbit coupling, which would split Pt 5d."], "caution": "Some of these results are doubtful; see the notes after them.", "values": {"filled_shells": {"Nb 4d": {"electrons_per_atom": 4.6, "centre_eV": -2.48, "lower_mark_eV": -5.2, "upper_mark_eV": -0.2}, "Pt 5d": {"electrons_per_atom": 9.0, "centre_eV": -4.06, "lower_mark_eV": -5.2, "upper_mark_eV": -2.2}, "Cu 3d": {"electrons_per_atom": 9.7, "centre_eV": -2.94, "lower_mark_eV": -4.1, "upper_mark_eV": -1.9}}, "states_at_the_fermi_level_per_eV_per_atom": 0.22, "mean_states_per_eV_per_atom_in_ranges_from_the_fermi_level": {"−1.5 to 0 eV": 0.66, "−0.3 to 0 eV": 0.82, "0 to 0.3 eV": 0.1, "0 to 1.5 eV": 0.68}, "shares_at_the_fermi_level_percent": {"Nb 4d": 65, "Cu 3d": 14, "Pt 5d": 9, "the rest": 12}, "states_at_the_fermi_level_per_eV_per_atom_of_its_element": {"Nb 4d": 0.58, "Pt 5d": 0.076, "Cu 3d": 0.12}}, "structure": {"cell": {"a": 6.293}, "sites": [["Mg", "4a", 0, 0, 0], ["Nb", "4b", 0.5, 0.5, 0.5], ["Pt", "4c", 0.25, 0.25, 0.25], ["Cu", "4d", 0.75, 0.75, 0.75]], "relaxed_in": "r²SCAN", "starting_structure": "a calculated one from the Open Quantum Materials Database"}, "ground_state": {"method": "r²SCAN", "program": "our DFT code", "energy_above_hull_meV_per_atom": 109, "magnetic_order": "none"}, "notes_on_the_results": {"notes": ["Averaged over about 0.1 eV, the curve that gives the ranges' means has 0.366 at its own Fermi level, so the figures at the Fermi level depend much on how the states are smeared and sampled.", "Within 1.5 eV of the Fermi level the density of states, per eV and atom and averaged over about 0.1 eV, is highest (1.99) at +1.30 eV. Within 1.5 eV of the Fermi level it is lowest (0.091) at +0.15 eV."]}, "run_times": {"this_property": ["Our DFT code, r²SCAN single point with density of states (4 atoms, 10×10×10 k-mesh, 18×18×18 k-mesh for the density of states): 34 s on 4 vCPUs (Intel Xeon)."]}}